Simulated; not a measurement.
{"formula": "Y3RuAl3Sn2", "space_group": "P-62m", "property": "vacancy", "of": {"defect": "Sn vacancy", "charge": 0}, "method": {"name": "r²SCAN supercell, relaxed in a fixed cell", "program": "dft", "known_error": "In 25 pure metals the vacancy's energy was 0.3 eV from the measured one on average and up to 1.1 eV off; no alloy or metallic compound was checked, and of magnetic compounds only two oxides, whose O vacancies were 0.3 and 0.9 eV too high."}, "notes": ["It is in a supercell of 54 atoms that repeats every 11.3 Å.", "In the compound the chemical potential of Sn is at most its element's, and wherever it is lower, the vacancy costs less by as much.", "The values leave out spin–orbit coupling."], "values": {"formation_energy_with_its_atom_put_in_its_element_eV": 2.46, "the_same_with_no_atom_moved_eV": 2.54, "element_as": "grey Sn (space group Fd-3m)", "change_of_net_moment_muB": 0.0}, "structure": {"cell": {"a": 7.233, "c": 4.362}, "sites": [["Y", "3f", 0.3967, 0, 0], ["Ru", "1a", 0, 0, 0], ["Al", "3g", 0.7843, 0, 0.5], ["Sn", "2d", "1/3", "2/3", 0.5]], "relaxed_in": "r²SCAN", "starting_structure": "a calculated one from the Alexandria database"}, "ground_state": {"method": "r²SCAN", "program": "dft", "energy_above_hull_meV_per_atom": 51, "magnetic_order": "none"}, "notes_on_the_results": {"notes": ["Relaxing moves the nearest atoms: 3 Al by 0.02 Å outwards; 6 Y by 0.04 Å inwards.", "A learned potential (PET-OMat) gave DFT its first guess, and found no other low minimum by pushing the atoms around this vacancy."]}, "run_times": {"this_property": ["The learned potential PET-OMat, relaxations of a supercell with a vacancy (53 atoms, 1 defect position): 26 s on 16 vCPUs (AMD EPYC).", "r²SCAN relaxation in a fixed cell, 2 runs (16 k-points, 4 steps): 22 s (54 atoms) and 26 s (53 atoms) on 16 vCPUs (Intel Xeon).", "r²SCAN single point, 4 runs (53 atoms): from 25 s (16 k-points) to 1.7 min (5×5×5 k-mesh) on 16 vCPUs (Intel Xeon), summing to 4.6 min.", "r²SCAN single point, 2 runs (9 atoms): 10 s (96 k-points) and 38 s (750 k-points) on 4 vCPUs (Intel Xeon).", "Together these used 97 vCPU-minutes.", "Its runs, timed or not, include those on the perfect crystal, but not any shared ones behind its element's energy."]}}